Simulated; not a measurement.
{"formula": "Ag2SO4", "space_group": "Fddd", "property": "point defect", "of": {"defect": "Li on Ag's site"}, "method": {"name": "HSE06 supercell at one k-point, with the atoms held where r²SCAN left them after a search in PBEsol, and corrected for its size", "program": "VASP 6.6.1, with our DFT code for the band gap and the permittivities, and pydefect 0.10.1 for the correction", "known_error": "This sort of defect wasn't checked systematically, but donors' levels deeper than 0.1 eV were 0.3 eV from measured ones on average, and anion vacancies' 0.5 eV."}, "notes": ["Charges from +2 to −2 were calculated, in a supercell of 56 atoms whose images lie 10.0 Å apart. There, at one mean-value k-point, away from Γ, VASP relaxed 15 defect structures with PBEsol, and then, with r²SCAN, the best at each charge that the defect held. A relaxation stops, often at its first step in the second functional, once it is predicted to gain under 4 meV more in the first or 8 meV in the second, and that gain is counted. One that runs out of steps may have up to 50 meV left. The size correction (after Kumagai and Oba) uses a static permittivity of 6.1 to 15.6 by axis.", "An electron that might trap itself beside it wasn't sought.", "The remaining notes are on the crystal's structure and ground state.", "r²SCAN puts Cu's and Ag's filled d levels too high, so such a compound's gap is typically 0.8 to 1.5 eV too narrow, and can close."], "caution": "Some of these results are doubtful; see the notes after them.", "values": {"stable_charges": null, "transition_levels": null}, "structure": {"origin_choice": 2, "cell": {"a": 5.573, "b": 10.963, "c": 12.541}, "sites": [["Ag", "16f", 0.125, 0.4263, 0.125], ["S", "8a", 0.125, 0.125, 0.125], ["O", "32h", 0.0267, 0.2955, 0.4436]], "relaxed_in": "r²SCAN", "starting_structure": "a measured one from the Crystallography Open Database"}, "ground_state": {"method": "r²SCAN", "program": "our DFT code", "energy_above_hull_meV_per_atom": 0, "magnetic_order": "none"}, "notes_on_the_results": {"notes": ["VASP then ran HSE06 on two of the defect's structures and on the perfect cell, with the atoms held. Those are the states that were stable in r²SCAN or might become so, and the hybrid hasn't tested any other charge. The valence-band top is the perfect cell's highest level, moved by r²SCAN's step from its k-point to the true top, and the gap of 3.0 eV is HSE06's by our DFT code.", "Its levels in HSE06 aren't settled, since the study in r²SCAN, with self-interaction taken out, traps a hole on it, and the hybrid binds it less than that study does, and by under 0.6 eV if at all, on a structure from that study.", "Counting from the valence-band top, the study from r²SCAN's energies, in the same gap, has (+1/0) at 0.69 eV. That study's energy at a charge of +1 isn't plain r²SCAN's, whose self-interaction tends to spread a carrier. The trapped hole's energy is taken from its orbital, as calculated in the same structure without that carrier. Not all of that study's levels are settled.", "These further numbers aren't settled. By HSE06's own states, at +1 and 0, (+1/0) lies 0.03 eV above the valence-band top. The energy of so spread a hole depends on the cell. At its one k-point, the perfect crystal's highest filled level lies 0.14 eV below the valence-band top, and the hole gains up to 0.17 eV by exchange with itself.", "The remaining notes are on the crystal's structure and ground state.", "Its cell's b ends 7% longer than in the measured structure from which it began, which is beyond the usual error."]}, "run_times": {"this_property": ["Our DFT code, r²SCAN single point (14 atoms, 4×4×4 k-mesh): 10 s on 4 vCPUs (AMD EPYC).", "Our DFT code, HSE06 single point with band energies (14 atoms, 4×4×4 k-mesh, bands at 1 k-point): 40 s on 16 vCPUs (AMD EPYC).", "Our DFT code, r²SCAN single point with band energies (14 atoms, 162 k-points, bands at 4 k-points): 15 s on 4 vCPUs (AMD EPYC).", "Our DFT code, r²SCAN DFPT Γ-point phonons, permittivity and Born charges with their ground state (14 atoms, 96 k-points, further k-points of its own for the field's response): 38 s on 16 vCPUs (AMD EPYC).", "pydefect, finite-size charge corrections, 19 runs: 2 to 3 s each on 4 vCPUs (Intel Xeon), summing to 44 s.", "Its runs, timed or not, include those on the perfect crystal, and the semilocal search for the defect's structures."]}}